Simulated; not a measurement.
{"formula": "Mg2Al", "space_group": "C2/m", "property": "electric field gradients and quadrupole couplings", "method": {"name": "r²SCAN", "program": "dft", "known_error": "In our tests on 74 crystals, 83 quadrupole couplings of various elements lay typically 10% from the measured ones, and within 25% four times in five, though small ones can be far off."}, "notes": ["The gradients are for atoms at rest. Vzz is the tensor's principal value of largest size. A coupling is the size of eQVzz/h, for the isotope's tabulated quadrupole moment Q (Stone, IAEA, INDC(NDS)-0833, 2021). A site's number counts its element's sites in the structure's order."], "caution": "Some of these results are doubtful; see the notes after them.", "values": {"sites": {"Mg1": {"Vzz_1e21_V_per_m2": -0.11, "asymmetry": 0.96, "isotope": "25Mg", "quadrupole_coupling_size_MHz": 0.529, "highest_NQR_line_MHz": 0.141}, "Mg2": {"Vzz_1e21_V_per_m2": -0.21, "asymmetry": 0.06, "isotope": "25Mg", "quadrupole_coupling_size_MHz": 1.01, "highest_NQR_line_MHz": 0.303}, "Al": {"Vzz_1e21_V_per_m2": -0.75, "asymmetry": 0.02, "Vzz_axis": "at 59° to its shortest bond (to Al)", "isotope": "27Al", "quadrupole_coupling_size_MHz": 2.66, "highest_NQR_line_MHz": 0.796}}}, "structure": {"cell": {"a": 10.221, "b": 3.076, "c": 8.55, "beta": 115.07}, "sites": [["Mg", "4i", 0.0045, 0, 0.2281], ["Mg", "4i", 0.3346, 0, 0.4079], ["Al", "4i", 0.3214, 0, 0.9193]], "relaxed_in": "r²SCAN", "starting_structure": "a calculated one from the Alexandria database"}, "ground_state": {"method": "r²SCAN", "program": "dft", "energy_above_hull_meV_per_atom": 53, "magnetic_order": "none"}, "notes_on_the_results": {"notes": ["At Al, a coarser mesh of k-points changes the gradient by 9%.", "By Löwdin's projections, Al's p orbital along the axis of Vzz holds 1.11 electrons, and the two across it 0.87 each on average. These counts move charge from anions to cations, so they compare only between sites with like neighbours, and to about 0.03 electron. In our tests such counts followed large changes of a gradient, but not always those of about 10%.", "At Mg1 and Mg2, a coarser mesh of k-points may change the gradient by up to a quarter, or by 0.04 × 10²¹ V/m² where it is small.", "Where the asymmetry is near 1, Vzz's sign and axis say little.", "The remaining notes are on the crystal's structure and ground state.", "Another structure of this formula, one built by analogy with a form of Mg₂In, in space group P-62m, lies 26 meV per atom below the crystal."]}, "run_times": {"this_property": ["r²SCAN single point with electric field gradients, 2 runs (6 atoms): 7 s (1,617 k-points) and 13 s (3,456 k-points) on 16 vCPUs (AMD EPYC).", "r²SCAN single point (6 atoms, 800 k-points): 20 s on 4 vCPUs (AMD EPYC).", "Together these used 6.7 vCPU-minutes."]}}